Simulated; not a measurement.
{"formula": "Ce2Re3Si5", "space_group": "P4/mnc", "property": "orbital make-up of the electronic states", "method": {"name": "r²SCAN, with Löwdin's projections of the states", "program": "our DFT code", "known_error": "In our tests on 61 crystals, our DFT code and VASP agreed within 0.05 eV on a centre and 1 point on a share nine times in ten, but another choice of orbitals often changes a share by 10 to 60% of itself, and typically moves a centre by 0.1 eV, or by 0.3 for an early metal's d and 0.7 for a metal's p."}, "notes": ["Our DFT code projects the states on free atoms' orbitals, made orthogonal by Löwdin's method, and our own script averages over energy, so counts and shares are approximate.", "A shell's centre is the mean energy of the middle 80% of its filled states, over all its element's atoms, and its marks are the means around their 10% and 90% points. Its count includes its share of the bonds, so a formally empty shell has one too.", "Energies are from the Fermi level, and states are counted down to −12 eV, or −17 for Ce 5d and Si 3p. A shell may have gaps between its marks, so its centre is a mean and needn't be a level. Weight in a distant band can pull a mark far out, and the centre too.", "Densities of states are of both spins, and are converged to about 5%, except beside narrow peaks and in dips. Those at the Fermi level are averaged over about 0.1 eV, so beside a steep edge they take in its tail.", "The rest of the states lies in shells that aren't named, such as most elements' outer s, or in no orbital, as between the atoms. Most metals' empty p shells aren't projected on, so their neighbours' counts and shares take in part of that weight.", "The d shell of Ce is wide enough to take in part of the neighbours' states, so its weight in the filled states and at the Fermi level can be too high.", "These states are calculated without spin–orbit coupling, which would split Ce 4f and Re 5d.", "The remaining notes are on the crystal's structure and ground state.", "r²SCAN leaves the 4f electron of trivalent Ce at the Fermi level, which can make an insulator a metal. A partly filled 4f shell has several states in r²SCAN, and a calculation can end in one that is up to 0.1 eV per atom above the lowest."], "caution": "The crystal's structure or ground state is in some doubt; see the notes after the results.", "values": {"filled_shells": {"Ce 5d": {"electrons_per_atom": 2.6, "centre_eV": -2.99, "lower_mark_eV": -7.8, "upper_mark_eV": -0.7}, "Ce 4f": {"electrons_per_atom": 1.1, "centre_eV": -0.67, "lower_mark_eV": -2.7, "upper_mark_eV": -0.1}, "Re 5d": {"electrons_per_atom": 6.2, "centre_eV": -2.73, "lower_mark_eV": -6.0, "upper_mark_eV": -0.7}, "Si 3p": {"electrons_per_atom": 2.6, "centre_eV": -3.82, "lower_mark_eV": -7.8, "upper_mark_eV": -1.2}}, "states_at_the_fermi_level_per_eV_per_atom": 0.72, "mean_states_per_eV_per_atom_in_ranges_from_the_fermi_level": {"−1.5 to 0 eV": 0.7, "−0.3 to 0 eV": 0.73, "0 to 0.3 eV": 0.82, "0 to 1.5 eV": 1.97}, "shares_at_the_fermi_level_percent": {"Ce 4f": 50, "Re 5d": 27, "Ce 5d": 9, "Si 3p": 9, "the rest": 5}, "states_at_the_fermi_level_per_eV_per_atom_of_its_element": {"Ce 5d": 0.34, "Ce 4f": 1.81, "Re 5d": 0.64, "Si 3p": 0.12}}, "structure": {"cell": {"a": 10.997, "c": 5.611}, "sites": [["Ce", "8h", 0.0752, 0.2371, 0], ["Re", "4d", 0, 0.5, 0.25], ["Re", "8h", 0.3554, 0.6246, 0], ["Si", "4e", 0, 0, 0.2553], ["Si", "8g", 0.1726, 0.6726, 0.25], ["Si", "8h", 0.1841, 0.4768, 0]], "relaxed_in": "r²SCAN", "starting_structure": "a calculated one from the Materials Project"}, "ground_state": {"method": "r²SCAN", "program": "our DFT code", "energy_above_hull_meV_per_atom": 0, "magnetic_order": "antiferromagnetic"}, "notes_on_the_results": {"notes": ["Within 1.5 eV of the Fermi level the density of states, per eV and atom and averaged over about 0.1 eV, is highest (3.77) at +1.00 eV. It stays above half of that from +0.48 to +1.23 eV. Within 1.5 eV of the Fermi level it is lowest (0.49) at −0.50 eV.", "The remaining notes are on the crystal's structure and ground state.", "DFT often gives a metal weak moments that the real one lacks, so this one's may not be real.", "Spin–orbit coupling takes the ground state's largest spin moment from 0.46 to 0.28 μB."]}, "run_times": {"this_property": ["Our DFT code, r²SCAN single point with density of states (40 atoms, 112 k-points, 432-point k-mesh for the density of states, spin-polarised): 9.5 min on 16 vCPUs (AMD EPYC)."]}}